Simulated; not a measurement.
{"formula": "AlAs", "crystal": "AlAs", "space_group": "F-43m", "property": "how much a point defect lowers the lattice thermal conductivity", "of": {"defect": "P between the atoms", "charge": -1, "unpaired_electrons": 0, "masses_amu": {"P": 31.0}, "1e20_per_cm3_as_percent_of_the_atoms": 0.23}, "series": ["Defects between the atoms in AlAs, at a charge of −1, as scatterers of heat", "P between the atoms in AlAs, at each charge, as a scatterer of heat", "P between the atoms in different crystals, at a charge of −1, as a scatterer of heat"], "method": {"programs": "VASP 6.6.1 for the forces, phono3py 4.13 for three-phonon scattering and the Boltzmann equation, FourPhonon 1.3 for four-phonon scattering, and our own scripts for the sum over the three lowest branches, isotope scattering (by Tamura's formula), relaxations, force constants and T-matrix", "steps": ["The defect's spin and starting structure were taken from a separate search of ours in VASP, among several structures.", "It was relaxed in r²SCAN in supercells of 64 and 216 sites, and from r²SCAN's structure in HSE06 and in PBEsol in 64, each at that method's own lattice constants, in a uniform background charge. Since one k-point can distort a defect in the small supercell, r²SCAN relaxed it there with 4 symmetric ones, and the force that one alone then leaves was taken out of the other two methods' relaxations. Its distances and stretching constants are given for the large supercell in r²SCAN, and for the small one in the other two.", "In each of those, force constants were calculated for the guest and its first neighbours, and for any far-moved or spin-bearing atoms and their neighbours, by moves of ±0.02 Å, with symmetry used for equivalent atoms. In r²SCAN's small supercell that was done for the nearest 19 atoms, out to about the second neighbours, and every method takes the outer ones' part from there. HSE06 and PBEsol take the change from the small supercell to the large one from r²SCAN. Further out, to about 11 Å, the change in the force constants comes from the defect's strain and the pure crystal's third-order constants.", "Each phonon's rate of scattering is the T-matrix's, which holds to all orders for one defect in an endless crystal (after Mingo and others, 2010). It's averaged over the defect's orientations, multiplied by the concentration, and added to the phonon's other rates. A rate that is given for a frequency is a weighted mean over the phonons within about 12% of it, each scaled to it as the fourth power (or within about 20% and as the square, for the pure crystal's). So near a sharp resonance it can be far from the rate at that very frequency. Mass and bonds interfere, so their separate parts don't add up to the whole. A resonance here is a frequency at which one scattering channel's phase shift rises through an odd multiple of π/2, where that channel scatters as strongly as it can. It may be sharp or very broad, and is counted only if the shift goes on by at least 0.1π before it falls back. The shifts are found with the crystal's spectrum smoothed over about 0.2% of its highest frequency, so a resonance that needs a sharper feature of that spectrum, such as a flat band's edge, isn't counted. In 200 tests on coarser grids of frequencies and wavevectors, 96% gave the same result within 3%. In the others the lowest resonance moved by up to 60%, or was found on only one grid.", "The pure crystal was relaxed in each method, at 0 K and with no thermal expansion. HSE06's was relaxed in r²SCAN with the hybrid's change in the forces and stress added, as found in a supercell of 64 atoms.", "Its harmonic force constants come from moving each atom by ±0.02 Å, in r²SCAN in a supercell of 216 atoms. HSE06's and PBEsol's are those, plus the method's own difference from r²SCAN in 64 atoms. Each supercell has one k-point, away from Γ, and a cutoff of 420 eV. The dipoles' long-range part has VASP's Born charges in PBEsol, and the electronic permittivity in r²SCAN from our DFT code. It's multiplied by 0.99 in HSE06 and 0.89 in PBEsol, as fitted to their distant force constants.", "Its third- and fourth-order constants were fitted to the forces in small, randomly shaken supercells, in r²SCAN and in PBEsol. HSE06 has no fit of its own. It takes r²SCAN's, with the third order multiplied by 1.01, the ratio of the two methods' cubic forces in one shaken supercell.", "The conductivity is the lattice's alone, with three-phonon, four-phonon and natural isotope scattering, and is a mean over directions unless one is named. Relaxation times were summed over a mesh of 29,791 wavevectors, except in the three lowest branches, which our own script summed over 6,000 distinct ones that crowd towards Γ. There the three- and four-phonon rates are interpolated, with the three-phonon ones near Γ calculated on meshes two and four times as fine. For longer waves than were calculated, both are taken to fall as the square of the frequency. What the full solution of the Boltzmann equation adds to the relaxation times' result was taken from a mesh of 9,261 wavevectors, and the tunnelling between branches was added."], "known_error": "This method missed our pass mark against measurements at 300 K. For 11 impurities that give few free carriers, r²SCAN's added thermal resistivity is typically off by a factor of 1.6, either way, where the mark was 1.5. The worst three are off by 2.5 to 3, and the conductivity itself typically by 22%. Of 21 pairs of their samples that differ clearly, 15 are in the right order. A twelfth impurity gave no result. No interstitial is in that check. It's much worse for dopants that give free carriers. For five in Si, 3C-SiC and GaN, the measured added resistivity is typically four times r²SCAN's, and can be far more, probably because the carriers' own scattering is left out. So these values aren't those of a crystal with that many free carriers. The change in the force constants is cut off beyond the nearest atoms, in every method alike. Against r²SCAN's own forces for a frozen sound wave, on ten dopants, that put the bonds' part of the scattering off by about 10% in the middle of the acoustic band, and by a typical factor of 1.5 (2.7 at worst) at the lowest frequencies tested, either way. Against published calculations of 12 defects, r²SCAN's added resistivity is within 40% for nine. For three shallow dopants it's about two to four times smaller than theirs, which we haven't explained."}, "results": {"r²SCAN": {"mean_conductivity_at_300_K_without_free_carriers_W_per_m_K": {"pure": 99.9, "1e17 per cm³": 99.5, "1e18 per cm³": 95.6, "1e19 per cm³": 72.4, "1e20 per cm³": 30.9, "1e21 per cm³": 10.0}, "defects_per_cm3_that_lower_it_by": {"a tenth": 2.6e+18, "half": 3.3e+19}, "with_1e20_defects_per_cm3": {"fall_at_300_K_percent": 69, "added_thermal_resistivity_at_300_K_m_K_per_kW": 22, "conductivity_at_300_K_with_part_of_the_scattering_W_per_m_K": {"the change of the bonds alone, as if the guest had no mass": 32.3}, "other_conductivities_W_per_m_K": {"at 200 K": {"pure": 173, "with_defects": 41.1}, "at 400 K": {"pure": 68.4, "with_defects": 25.4}, "at 600 K": {"pure": 39.9, "with_defects": 19.1}, "with boundaries that limit free paths to 20 nm, at 300 K": {"pure": 9.52, "with_defects": 6.42}, "with boundaries that limit free paths to 100 nm, at 300 K": {"pure": 27.6, "with_defects": 12.5}, "with boundaries that limit free paths to 1000 nm, at 300 K": {"pure": 68.7, "with_defects": 20.6}}, "below_which_half_of_the_heat_is_carried_by_relaxation_times_at_300_K": {"frequency_THz": {"pure": 2.5}, "free_path_nm": {"pure": 350}}, "mean_scattering_rates_of_phonons_at_300_K_per_ns": {"0.5 THz": {"by_the_defects": 0.063, "by_their_bonds_alone": 0.059, "in_the_pure_crystal": 1.0}, "1 THz": {"by_the_defects": 1.4, "in_the_pure_crystal": 3.3}, "1.5 THz": {"by_the_defects": 12, "by_their_bonds_alone": 9.7, "in_the_pure_crystal": 4.8}, "2 THz": {"by_the_defects": 89, "by_their_bonds_alone": 63, "in_the_pure_crystal": 7.1}, "3 THz": {"by_the_defects": 88, "by_their_bonds_alone": 84, "in_the_pure_crystal": 18}, "4 THz": {"by_the_defects": 69, "by_their_bonds_alone": 71, "in_the_pure_crystal": 54}}}, "lowest_resonance": "none up to 4.5 THz, below which over 90% of the pure crystal's heat is carried", "the_guest's_neighbours": [{"to": "1 Al", "distance_Å": 2.26, "stretching_constant_eV_per_Å2": 9.8}, {"to": "1 As", "distance_Å": 2.31, "stretching_constant_eV_per_Å2": 9.9}, {"to": "2 Al", "distance_Å": 2.41, "stretching_constant_eV_per_Å2": 4.5}, {"to": "1 As", "distance_Å": 3.13}], "principal_stiffnesses_against_moving_that_atom_alone_eV_per_Å2": {"P": [7.1, 7.6, 19.1]}}, "HSE06": {"mean_conductivity_at_300_K_without_free_carriers_W_per_m_K": {"pure": 99.6, "1e17 per cm³": 99.0, "1e18 per cm³": 94.7, "1e19 per cm³": 70.1, "1e20 per cm³": 28.8, "1e21 per cm³": 9.08}, "defects_per_cm3_that_lower_it_by": {"a tenth": 2.2e+18, "half": 2.9e+19}, "with_1e20_defects_per_cm3": {"fall_at_300_K_percent": 71, "added_thermal_resistivity_at_300_K_m_K_per_kW": 25, "conductivity_at_300_K_with_part_of_the_scattering_W_per_m_K": {"the change of the bonds alone, as if the guest had no mass": 29.9}, "other_conductivities_W_per_m_K": {"at 200 K": {"pure": 173, "with_defects": 38.0}, "at 400 K": {"pure": 68.3, "with_defects": 23.9}, "at 600 K": {"pure": 40.2, "with_defects": 18.1}, "with boundaries that limit free paths to 20 nm, at 300 K": {"pure": 9.58, "with_defects": 6.35}, "with boundaries that limit free paths to 100 nm, at 300 K": {"pure": 27.6, "with_defects": 12.1}, "with boundaries that limit free paths to 1000 nm, at 300 K": {"pure": 68.2, "with_defects": 19.5}}, "below_which_half_of_the_heat_is_carried_by_relaxation_times_at_300_K": {"frequency_THz": {"pure": 2.5}, "free_path_nm": {"pure": 360}}, "mean_scattering_rates_of_phonons_at_300_K_per_ns": {"0.5 THz": {"by_the_defects": 0.079, "by_their_bonds_alone": 0.075, "in_the_pure_crystal": 1.1}, "1 THz": {"by_the_defects": 1.8, "by_their_bonds_alone": 1.6, "in_the_pure_crystal": 3.3}, "1.5 THz": {"by_the_defects": 19, "by_their_bonds_alone": 14, "in_the_pure_crystal": 4.5}, "2 THz": {"by_the_defects": 120, "by_their_bonds_alone": 91, "in_the_pure_crystal": 7.2}, "3 THz": {"by_the_defects": 91, "by_their_bonds_alone": 88, "in_the_pure_crystal": 19}, "4 THz": {"by_the_defects": 74, "by_their_bonds_alone": 76, "in_the_pure_crystal": 46}}}, "lowest_resonance": {"frequency_THz": 2.1}, "the_guest's_neighbours": [{"to": "1 Al", "distance_Å": 2.25, "stretching_constant_eV_per_Å2": 10.0}, {"to": "1 As", "distance_Å": 2.32, "stretching_constant_eV_per_Å2": 9.9}, {"to": "2 Al", "distance_Å": 2.41, "stretching_constant_eV_per_Å2": 4.4}, {"to": "1 As"}], "principal_stiffnesses_against_moving_that_atom_alone_eV_per_Å2": {"P": [7.1, 7.4, 18.8]}}, "PBEsol": {"mean_conductivity_at_300_K_without_free_carriers_W_per_m_K": {"pure": 70.6, "1e17 per cm³": 70.4, "1e18 per cm³": 68.0, "1e19 per cm³": 53.7, "1e20 per cm³": 24.6, "1e21 per cm³": 8.16}, "defects_per_cm3_that_lower_it_by": {"a tenth": 3.1e+18, "half": 4.2e+19}, "with_1e20_defects_per_cm3": {"fall_at_300_K_percent": 65, "added_thermal_resistivity_at_300_K_m_K_per_kW": 26, "conductivity_at_300_K_with_part_of_the_scattering_W_per_m_K": {"the change of the bonds alone, as if the guest had no mass": 25.5}, "other_conductivities_W_per_m_K": {"at 200 K": {"pure": 122, "with_defects": 32.9}, "at 400 K": {"pure": 48.3, "with_defects": 20.1}, "at 600 K": {"pure": 28.2, "with_defects": 14.8}, "with boundaries that limit free paths to 20 nm, at 300 K": {"pure": 8.2, "with_defects": 5.53}, "with boundaries that limit free paths to 100 nm, at 300 K": {"pure": 21.5, "with_defects": 10.2}, "with boundaries that limit free paths to 1000 nm, at 300 K": {"pure": 47.8, "with_defects": 16.5}}, "below_which_half_of_the_heat_is_carried_by_relaxation_times_at_300_K": {"frequency_THz": {"pure": 2.1}, "free_path_nm": {"pure": 310}}, "mean_scattering_rates_of_phonons_at_300_K_per_ns": {"0.5 THz": {"by_the_defects": 0.11, "by_their_bonds_alone": 0.11, "in_the_pure_crystal": 1.4}, "1 THz": {"by_the_defects": 2.8, "by_their_bonds_alone": 2.5, "in_the_pure_crystal": 3.4}, "1.5 THz": {"by_the_defects": 38, "by_their_bonds_alone": 29, "in_the_pure_crystal": 5.1}, "2 THz": {"by_the_defects": 120, "by_their_bonds_alone": 100, "in_the_pure_crystal": 14}, "3 THz": {"by_the_defects": 85, "by_their_bonds_alone": 86, "in_the_pure_crystal": 35}, "4 THz": {"by_the_defects": 73, "by_their_bonds_alone": 82, "in_the_pure_crystal": 43}}}, "lowest_resonance": {"frequency_THz": 1.8}, "the_guest's_neighbours": [{"to": "1 Al", "distance_Å": 2.27, "stretching_constant_eV_per_Å2": 9.3}, {"to": "1 As", "distance_Å": 2.37, "stretching_constant_eV_per_Å2": 7.9}, {"to": "2 Al", "distance_Å": 2.42, "stretching_constant_eV_per_Å2": 4.4}, {"to": "1 As"}], "principal_stiffnesses_against_moving_that_atom_alone_eV_per_Å2": {"P": [6.2, 7.0, 16.5]}}}, "structure": {"host": {"cell_in_Å": {"r²SCAN": {"a": 5.677}, "HSE06": {"a": 5.676}, "PBEsol": {"a": 5.682}}, "sites_in_r²SCAN": [["Al", "4a", 0.0, 0.0, 0.0], ["As", "4c", 0.25, 0.25, 0.25]], "starting_structure": "a measured one from the Crystallography Open Database"}, "the_guest's_place_in_r²SCAN_as_fractions_of_the_cell": [0.887, 0.185, 0.614], "nearby_atoms_in_r²SCAN_in_Å_from_the_guest_with_x_along_a_and_y_in_the_plane_of_a_and_b": [["P", 0.0, 0.0, 0.0], ["Al", 0.83, 1.92, -0.83], ["As", -1.63, 0.06, 1.63], ["Al", 0.59, -1.04, 2.09], ["Al", -2.09, -1.04, -0.59], ["As", 2.2, 0.39, -2.2], ["As", 2.1, -2.54, 0.8], ["As", -0.8, -2.54, -2.1], ["Al", 3.46, -1.06, -0.65], ["Al", 0.65, -1.06, -3.46], ["As", 2.09, 3.27, 0.78], ["As", -0.78, 3.27, -2.09], ["Al", 0.66, -3.9, -0.66], ["Al", -2.45, 2.07, 2.45], ["As", 2.01, 0.37, 3.56], ["As", -3.56, 0.37, -2.01]]}, "notes": {"on all the methods": ["These values are for this defect alone, spread at random, with no clusters or precipitates. The higher concentrations may be far more than the crystal can dissolve.", "A charged defect comes with free carriers or with other defects that balance its charge, and their own scattering is left out, as is any heat that carriers conduct. For a shallow dopant, the free carriers can scatter more than the dopant does.", "The charge's pull on the ions is included only within the supercell. In 16 tests in r²SCAN, carrying it on to 11 Å by Coulomb's law typically raised the added resistivity by about 10% (from −4 to +21%), so it's probably a little low here, unless other charges screen that pull. The rates at the lowest frequencies typically rose by half, and at most nearly threefold, while some others fell. In 56 more tests it moved the lowest resonance by over 10% in about a tenth, and at most by a factor of two.", "Spin–orbit coupling is left out.", "In r²SCAN, the added resistivity at 1e20 per cm³ changes by 1.1% without the finest mesh of wavevectors, by relaxation times, and by 0.58% if the second neighbours' own force constants come from the strain alone.", "In the small supercell, one k-point leaves a force of up to 0.31 eV/Å in r²SCAN on the structure that was relaxed with several. So the defect feels its periodic images strongly there, and the other methods' differences from r²SCAN are less sure.", "The pure crystal's own force constants and scattering rates were calculated once beforehand, in 100 core-hours, which the runs below leave out.", "VASP prints its BRMIX warning once in a charged cell's first, rough run, since that starts from neutral atoms' density. That one is harmless."]}, "run_times": ["r²SCAN relaxation in VASP, 2 runs (65 to 217 atoms): 450 to 1,415 s each on 32 vCPUs (AMD EPYC, Intel Xeon).", "r²SCAN relaxation in VASP (65 atoms): 43 s on 16 vCPUs (AMD EPYC).", "r²SCAN force constants in VASP, 2 runs (65 atoms): 180 to 2,219 s each on 16 vCPUs (Intel Xeon).", "the change in the force constants, and the supercell's stability, 4 runs: 1 to 2 s each on 4 vCPUs (AMD EPYC, Intel Xeon).", "r²SCAN force constants in VASP, 8 runs (217 atoms): 855 to 1,711 s each on 32 vCPUs (AMD EPYC, Intel Xeon).", "the T-matrix, and the Boltzmann equation in phono3py, 3 runs: 325 to 538 s each on 16 vCPUs (AMD EPYC).", "the scattering's phase shifts, for any resonances, 3 runs: 67 to 89 s each on 16 vCPUs (AMD EPYC).", "HSE06 relaxation in VASP (65 atoms): 376 s on 16 vCPUs (AMD EPYC).", "HSE06 force constants in VASP, 2 runs (65 atoms): 2,000 to 2,195 s each on 16 vCPUs (AMD EPYC, Intel Xeon).", "PBEsol relaxation in VASP (65 atoms): 90 s on 16 vCPUs (AMD EPYC).", "PBEsol force constants in VASP (65 atoms): 830 s on 16 vCPUs (AMD EPYC)."]}